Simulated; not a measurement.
{"formula": "Y4Ni2InGe4", "space_group": "C2/m", "property": "relaxed structure and formation energy", "method": {"name": "r²SCAN", "program": "dft", "known_error": "On alloys and other crystals with few anions or none in our tests, it missed measured formation enthalpies by 0.05 eV per atom and volumes by 1.5% on average. Its competing phases and elements may have used any of our builds. Put on one zero, their energies agreed within 0.13 meV per atom in nine of ten, but about one magnetic run in fifty ended in another state."}, "notes": ["A learned potential took the relaxation's first steps, and DFT finished it. No distortion of lower symmetry was looked for, except any that an order of spins or orbitals brings, so the crystal may be unstable against one.", "The hull is built from a list of measured and predicted phases of these elements, in the same method. Most of those were relaxed by a learned potential and then loosely by DFT, which in a few left the potential's cell as it was.", "In our tests the cohesive energies of 22 transition metals missed by 0.4 eV per atom on average, and a compound carries its elements' errors in proportion.", "The states at the Fermi level are averaged over about 0.1 eV.", "A label such as Y1 counts that element's sites, in the structure's order.", "Our list of phases has no other structure of this formula, so none was compared."], "structure": {"cell": {"a": 15.491, "b": 4.227, "c": 7.034, "beta": 108.67}, "sites": [["Y", "4i", 0.345, 0, 0.0618], ["Y", "4i", 0.4072, 0, 0.6087], ["Ni", "4i", 0.2153, 0, 0.6491], ["In", "2a", 0, 0, 0], ["Ge", "4i", 0.0646, 0, 0.662], ["Ge", "4i", 0.2063, 0, 0.2785]], "relaxed_in": "r²SCAN", "before_relaxation": {"source": "a calculated one, made by putting other elements into a structure from the Materials Project or the Crystallography Open Database and relaxing it with the learned potential PET-OMat", "space_group": "C2/m", "cell": {"a": 15.509, "b": 4.251, "c": 7.064, "beta": 108.79}, "sites": [["Y", "4i", 0.3452, 0, 0.0605], ["Y", "4i", 0.4085, 0, 0.6077], ["Ni", "4i", 0.2172, 0, 0.6418], ["In", "2a", 0, 0, 0], ["Ge", "4i", 0.0657, 0, 0.6635], ["Ge", "4i", 0.2048, 0, 0.2734]]}}, "values": {"formation_energy_eV_per_atom": -0.857, "energy_above_hull_meV_per_atom": 0, "cohesive_energy_eV_per_atom": 4.83, "band_gap_eV": 0.0, "states_at_fermi_level_per_eV_per_atom": 0.3, "unenhanced_sommerfeld_coefficient_mJ_per_K2_per_mol_of_atoms": 0.71, "density_g_per_cm3": 6.69, "volume_Å3_per_atom": 19.83, "magnetic_order": "none", "dimensions_of_bonding": 3, "is_polar": false, "nearest_neighbours_Å": {"Ni–Ge": 2.37, "In–Ge": 2.86, "Y–Ge": 2.91}, "neighbours": {"Y1": "5 Ge (2 at 2.91, 1 at 3.01 and 2 at 3.10 Å), 3 Ni (1 at 2.95 and 2 at 3.27 Å), 2 In at 3.33 Å and 5 Y at 3.50 to 3.80 Å", "Y2": "7 Ge at 2.97 to 3.23 Å, 3 Ni (2 at 3.03 and 1 at 3.08 Å), 2 In at 3.40 Å and 4 Y at 3.61 to 3.80 Å", "Ni": "4 Ge (1 at 2.37, 2 at 2.41 and 1 at 2.57 Å) and 6 Y at 2.95 to 3.27 Å", "In": "4 Ge (2 at 2.86 and 2 at 3.17 Å) and 8 Y (4 at 3.33 and 4 at 3.40 Å)", "Ge1": "1 Ni at 2.37 Å, 1 Ge at 2.51 Å (Ni–Ge–Ge 118°), 1 In at 2.86 Å and 6 Y (2 at 2.91, 2 at 2.97 and 2 at 3.16 Å)", "Ge2": "3 Ni (2 at 2.41 and 1 at 2.57 Å), 6 Y (3 at 3.01, 2 at 3.10 and 1 at 3.23 Å) and 1 In at 3.17 Å"}, "shortest_distances_of_other_pairs_Å": {"Ni–Ni": 3.39}, "lowest_mixture_of_other_formulas": [{"formula": "Y3Ni2Ge3", "space_group": "Cmcm", "share_of_atoms": 0.485, "formation_energy_eV_per_atom": -0.875, "structure_is_by_analogy": true}, {"formula": "YGe", "space_group": "Cmcm", "share_of_atoms": 0.242, "formation_energy_eV_per_atom": -0.977, "structure_is_from": "the Materials Project"}, {"formula": "YNi2Ge2", "space_group": "I4/mmm", "share_of_atoms": 0.151, "formation_energy_eV_per_atom": -0.717, "structure_is_from": "the Materials Project"}, {"formula": "YIn3", "space_group": "Pm-3m", "share_of_atoms": 0.121, "formation_energy_eV_per_atom": -0.528, "structure_is_from": "the Materials Project"}], "energy_above_that_mixture_meV_per_atom": -23}, "notes_on_the_results": {"notes": ["The formation energy is relative to hcp Y (ferromagnetic in r²SCAN, unlike the real metal; the moments lower that metal by about 40 meV per Y atom), ferromagnetic fcc Ni, tetragonal In and diamond Ge.", "The relaxed crystal is itself among the listed phases, one built by analogy with a form of Dy₄Ni₂InGe₄.", "No lower state came from starting with parallel or opposed spins."]}, "run_times": {"relaxation_and_ground_state": ["The learned potential PET-OMat, first guess at the structure, which DFT may not use (11 atoms): 9 s on 4 vCPUs (Intel Xeon).", "r²SCAN single point, 3 runs (11 atoms): from 17 s (160 k-points, light settings) to 20 s (48 k-points, spin-polarised) on 4 vCPUs (AMD EPYC), summing to 56 s.", "r²SCAN single point, 9 runs: from 10 s (11 atoms, 160 k-points, spin-polarised, light settings) to 45 s (22 atoms, 98 k-points, spin-polarised, light settings) on 16 vCPUs, summing to 3.1 min.", "r²SCAN relaxation (11 atoms, 200 k-points, 7 steps): 21 s on 16 vCPUs (AMD EPYC).", "r²SCAN single point with band energies (11 atoms, 225 k-points, bands at 282 k-points): 25 s on 16 vCPUs (AMD EPYC).", "Together these used 66 vCPU-minutes."]}}